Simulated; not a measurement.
{"formula": "RbLiNpCl6", "space_group": "P-31c", "property": "magnetic ground state among collinear orders", "method": {"name": "r²SCAN+U (U = 1 eV on Np)", "program": "dft", "known_error": "Our tests don't give its error for the magnetic order of a compound of Np or Pu, and it can choose the wrong order, or give one to a crystal that really has none."}, "notes": ["The moments are spins alone, and a site's is that within a sphere whose radius is about 0.4 of its atom's shortest bond.", "The values with spin–orbit coupling rest on a further run, with no atom moved and the spins started along c. All the others leave it out. A small change in an actinide's spin doesn't show that the coupling matters little.", "The moments on neptunium are the spins alone, without the orbital moment, which opposes the spin and is usually as large or larger. The real moments on neptunium, and their order, may be quite different, or they may vanish.", "With spin–orbit coupling a gap in r²SCAN+U is usually too narrow, so it needn't be nearer the real one than the gap without."], "caution": "Some of these results are doubtful; see the notes after them.", "values": {"magnetic_order": "ferromagnetic", "kind_of_order_is_decided_in_this_method": false, "net_moment_μB_per_formula_unit": 3.0, "magnetisation_T": 0.12, "site_moments_μB": {"Np": 2.88}, "with_spin_orbit": {"sizes_of_spin_moments_μB": {"Np": 2.73}, "net_spin_moment_μB_per_formula_unit": 2.87}, "without_it_on_the_same_k_points": {"sizes_of_spin_moments_μB": {"Np": 2.88}, "net_spin_moment_μB_per_formula_unit": 3.0}, "list_of_orders": [{"order": "spins opposed in none of the Np–Np pairs at 6.75 Å and half at 8.30 Å", "energy_meV_per_magnetic_atom": 0.0}, {"order": "spins opposed in none of the Np–Np pairs at 6.75 Å and all at 8.30 Å", "energy_meV_per_magnetic_atom": 0.0}, {"order": "parallel spins", "energy_meV_per_magnetic_atom": 0}, {"order": "spins opposed in 2/3 of the Np–Np pairs at 6.75 Å and half at 8.30 Å", "energy_meV_per_magnetic_atom": 0.1}]}, "structure": {"cell": {"a": 6.747, "c": 14.658}, "sites": [["Rb", "2b", 0, 0, 0], ["Li", "2c", "1/3", "2/3", 0.25], ["Np", "2d", "2/3", "1/3", 0.25], ["Cl", "12i", -0.0022, 0.3658, 0.6485]], "relaxed_in": "r²SCAN+U (U = 1 eV on Np)", "starting_structure": "a calculated one from the Alexandria database"}, "ground_state": {"method": "r²SCAN+U", "program": "dft", "energy_above_hull_meV_per_atom": 0}, "notes_on_the_results": {"notes": ["By their coarse meshes of k-points, the list's energies can be several meV off.", "The lowest orders that were compared lie within 1 meV per magnetic atom of each other, so in this method the crystal would order only below about 10 K, if at all, unless other pairs of spins couple more strongly.", "The magnetic order is undecided, since the lowest states are too close to rank with confidence. One of them has opposed spins and no net moment, and the values are for another.", "This is the lowest state found from seven collinear starts. The list's distances and energies, per Np, are from rougher runs with fewer k-points, on the structure relaxed from parallel spins. The list leaves out further states, from +0.1 up.", "The electrons with a U may settle in several states, and this is the lowest that a search found in this cell."]}}